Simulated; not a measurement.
{"formula": "Nb4Mo3Mn", "space_group": "P4/mmm", "property": "magnetocrystalline anisotropy and orbital moments", "method": {"name": "r²SCAN with spin–orbit coupling, in the projected form, by second variation, summed by tetrahedra", "program": "dft", "known_error": "On 20 ferromagnetic metals in our tests, given their measured structures and orders, it had the measured easy direction for 16 and the anisotropy constant within a factor of two for 10, but another order can reverse its sign. r²SCAN has no unique form for spins that can tilt. On 60 random magnets with small cells, in the DFT code but with smearing, older PAW data and coarser k-meshes, the spin–orbit part in its multicollinear form, which we trust less, differed from the projected form's by a median of 21%, and had the other sign for 6. In the projected form, second variation came within 10% of self-consistent runs for 56 of the 58 of those that had both."}, "notes": ["The anisotropy is for 0 K, and includes the dipolar energy. We haven't tested the orbital moments against measurements.", "An element's sites are numbered as they come in the structure.", "The remaining notes are on the crystal's structure and ground state.", "r²SCAN can give a metal moments that are too large, or that the real one lacks, and can choose the wrong order."], "structure": {"cell": {"a": 3.21, "c": 12.733}, "sites": [["Nb", "2g", 0, 0, 0.1265], ["Nb", "2g", 0, 0, 0.3767], ["Mo", "1c", 0.5, 0.5, 0], ["Mo", "2h", 0.5, 0.5, 0.254], ["Mn", "1d", 0.5, 0.5, 0.5]], "relaxed_in": "r²SCAN", "starting_structure": "a calculated one from the Alexandria database"}, "values": {"anisotropy_constant_MJ_per_m3": -0.43, "anisotropy_energy_meV_per_magnetic_atom": -0.36, "easy_plane_at_right_angles_to": "c", "direction_is_clear_of_the_k_point_error": true, "orbital_moments_μB": {"spins along c": {"Nb1": -0.002, "Nb2": -0.018, "Mn": 0.008}, "spins along a": {"Nb1": -0.003, "Nb2": -0.02, "Mn": 0.011}}}, "ground_state": {"method": "r²SCAN", "program": "dft", "energy_above_hull_meV_per_atom": 37, "magnetic_order": "antiferromagnetic"}, "notes_on_the_results": {"notes": ["In the calculated order, spins are parallel out to 11.58 Å, and opposed in all of the Mn–Mn pairs at 12.73 Å and in none at 12.84 Å. The real crystal's pattern can be another.", "Spin–orbit coupling is added to the collinear state by second variation. In r²SCAN the spin moments within atomic spheres are Nb2 ±0.54, Mo2 ±0.07, Mn ±2.76 μB. The magnetic atoms are taken to be those of Mn.", "The spins lie in the plane at right angles to c. Along c they cost 0.355 meV per magnetic atom more, so K = −0.43 MJ/m³, to within about 0.05 from the k-points and how they are summed.", "In meV per magnetic atom, the energy along a less that along c is made of −0.257 from spin–orbit coupling in second variation with smearing, −0.061 from removing the smearing and −0.037 from the dipolar fields between the atoms (without a sample's shape). Half the change in each element's spin–orbit energy is Nb −0.025, Mo −0.149, Mn −0.083. That splits what two elements cause together equally between them, and would add up to the first part if second order were exact.", "Orbital moments are means over a site's atoms, projected on orthogonalised (Löwdin) atomic orbitals, in second variation, and positive where parallel to the atom's spin.", "The dipolar part is summed over the spin density of the run without spin–orbit coupling. It leaves out each atom's field on itself, taking an atom to be all the points that lie nearest to it. With touching spheres as the atoms, it would be −0.035 meV per magnetic atom, in place of −0.037.", "In its projected form, r²SCAN sees the spin density only along the direction that is being tested, so a tilt of the spins away from that direction has no exchange field.", "The finest k-mesh has 1,296 points. The directions' energies are summed on it by tetrahedra, which have no smearing but converge more slowly with the k-mesh. The density, the spin and orbital moments and the elements' shares have a Gaussian smearing of 0.1 eV. The PAW data and the cutoff, of 528 eV, are the defaults of the DFT code."]}, "run_times": {"this_property": ["r²SCAN single point (16 atoms, 162 k-points, spin-polarised): 30 s on 8 vCPUs (Intel Xeon).", "NumPy and SciPy, dipolar sum over the spin density: 8 s on 8 vCPUs (Intel Xeon).", "r²SCAN single point with force-theorem magnetic anisotropy, continued from the converged state, 2 runs (16 atoms, 162 k-points, spin-polarised): 84 s and 4.6 min (1,296-point k-mesh for the non-self-consistent bands) on 8 vCPUs (Intel Xeon).", "Together these used 53 vCPU-minutes."]}}